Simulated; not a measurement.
{"formula": "BaAu2F12", "space_group": "P-4m2", "property": "one free layer's structure and bands, and the energy to peel it off the crystal", "method": {"name": "r²SCAN+rVV10, with HSE06 for the gap that is marked so", "program": "dft", "known_error": "In our tests its exfoliation energies lay within the wide scatter of measurements for three crystals and 35% under the one measurement for a fourth, the gaps of 11 monolayers were on average a fifth narrower than tunnelling spectra give on a substrate (which itself narrows them), and the ionisation energies of three dichalcogenides were within 0.15 eV of the usual values on a substrate, so that with the narrow gaps their affinities came out 0.4 to 0.6 eV too large, while wide-gap BN's ionisation energy was 1.5 eV too small. Those tests were all without HSE06."}, "notes": ["Energies are for each Å² that the layer has in the crystal.", "The layer's other figures leave out spin–orbit coupling.", "The shortest contact between the crystal's layers is F–F.", "The layer was relaxed with about 14 Å of vacuum between its images, keeping its symmetry, and wasn't tested for distortions or unstable vibrations. Its cell is converged to about 0.3% by its stress, with any steps made between relaxations in fixed cells.", "The space group and the ground state are the bulk crystal's, as are the sizes of the errors in the later notes, though their warnings about the method hold for the layer too.", "The remaining notes are on the crystal's structure and ground state.", "In our tests on compounds of Rh, Ir, Pd, Pt or Au with oxygen or a halogen, the gap in r²SCAN+rVV10 was typically 30 to 50% narrower than HSE06's, which may itself be too wide."], "caution": "Some of these results are doubtful; see the notes after them.", "values": {"exfoliation_energy_meV_per_Å2": 9.5, "exfoliation_energy_meV_per_atom": 24, "exfoliation_energy_without_relaxing_the_layer_meV_per_Å2": 11.8, "layer_band_gap_eV": 2.74, "layer_gap_is_direct": true, "layer_valence_top_at": "M", "layer_conduction_bottom_at": "M", "layer_band_gap_hse06_eV": 4.4, "layer_band_gap_with_spin_orbit_eV": 2.6, "layer_ionisation_energy_eV": 10.48, "layer_electron_affinity_eV": 7.74, "layer_magnetic_order": "none", "layer_thickness_between_outermost_nuclei_Å": 7.88, "layer_strain_when_freed_percent": -7.2, "layer_spacing_in_the_crystal_Å": 6.51, "shortest_contact_between_layers_Å": 2.69}, "structure": {"free_layer": {"layer_group_in_its_standard_setting": "p-4m2", "cell": {"a": 5.774, "b": 5.774, "gamma": 90.0}, "columns": ["element", "x", "y", "height_Å"], "atoms": [["Ba", 0.0, 0.0, 0.0], ["Au", 0.5, 0.0, -2.061], ["Au", 0.0, 0.5, 2.061], ["F", 0.5, 0.0, -3.938], ["F", 0.2578, 0.2253, -1.988], ["F", 0.2578, 0.7747, -1.988], ["F", 0.7422, 0.2253, -1.988], ["F", 0.7422, 0.7747, -1.988], ["F", 0.5, 0.0, -0.115], ["F", 0.0, 0.5, 0.115], ["F", 0.2253, 0.2578, 1.988], ["F", 0.2253, 0.7422, 1.988], ["F", 0.7747, 0.2578, 1.988], ["F", 0.7747, 0.7422, 1.988], ["F", 0.0, 0.5, 3.938]], "relaxed_in": "r²SCAN+rVV10"}, "bulk_crystal": {"cell": {"a": 6.223, "c": 6.505}, "sites": [["Ba", "1a", 0, 0, 0], ["Au", "2g", 0, 0.5, 0.2818], ["F", "2g", 0, 0.5, 0.5722], ["F", "2g", 0, 0.5, 0.9858], ["F", "8l", 0.2075, 0.2735, 0.2735]], "relaxed_in": "r²SCAN+rVV10", "starting_structure": "a guess, made by putting other elements into another crystal's structure, and relaxing or resizing it with learned potentials"}}, "ground_state": {"method": "r²SCAN+rVV10", "program": "dft", "energy_above_hull_meV_per_atom": 20, "magnetic_order": "none"}, "notes_on_the_results": {"notes": ["Where the edges lie is less sure than the gap, since other valleys may come close.", "In HSE06, by the DFT code, at the same positions and without spin–orbit coupling, the layer's gap is 4.40 eV, direct or nearly so. The crystal's gap in HSE06 is 3.99 eV.", "In the DFT code's r²SCAN+rVV10, the layer's gap is 2.60 eV with spin–orbit coupling and 2.74 eV without.", "The remaining notes are on the crystal's structure and ground state.", "The crystal lies 20 meV per atom above another structure of this formula, one built by analogy with a form of BaSb₂F₁₂, in space group P1."]}, "run_times": {"this_property": ["r²SCAN+rVV10 single point, 8 runs (15 atoms): from 16 s (16 k-points, cell with vacuum) to 33 s (80 k-points) on 4 vCPUs (AMD EPYC), summing to 3.0 min.", "r²SCAN+rVV10 relaxation in a fixed cell, 8 runs (15 atoms, 16 k-points, cell with vacuum): from 8 s (4 steps) to 18 s (6 steps) on 16 vCPUs (AMD EPYC), summing to 1.8 min.", "r²SCAN+rVV10 single point with band energies, 2 runs (15 atoms, 16 k-points, bands at 29 k-points, cell with vacuum): 17 to 27 s each on 16 vCPUs (AMD EPYC).", "r²SCAN+rVV10 single point with band energies, 2 runs (15 atoms, 16 k-points, bands at 6 k-points, cell with vacuum): 22 to 29 s each on 4 vCPUs (AMD EPYC).", "HSE06 single point with band energies (15 atoms, 16 k-points, bands at 2 k-points, cell with vacuum): 40 s on 32 vCPUs (AMD EPYC).", "HSE06 single point with band energies (15 atoms, 54 k-points, bands at 4 k-points): 37 s on 16 vCPUs (AMD EPYC).", "r²SCAN+rVV10+SOC single point with band energies, 2 runs (15 atoms, 16 k-points, cell with vacuum): 34 s (bands at 9 k-points) and 37 s (with a search for the band edges over many further k-points) on 16 vCPUs (AMD EPYC).", "Together these used 1.8 vCPU-hours."]}}